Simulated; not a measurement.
{"formula": "SrO2", "space_group": "I4/mmm", "property": "relaxed structure and ground state", "method": {"name": "optB88-vdW", "program": "VASP 6.6.1", "in_general": "The crystal is relaxed with density functional theory in VASP, a plane-wave PAW code, using optB88-vdW, a nonlocal van der Waals functional, with spin. DFT starts from a learned potential's guess (PET-MAD or PET-OMat) where that lies near the starting structure, and from the starting structure too where the guess goes far. A few collinear magnetic orders are tried wherever a moment survives, and the relaxation keeps the starting symmetry unless such an order lowers it. All this is at 0 K, for perfectly ordered crystals, without zero-point energy, spin–orbit coupling or a Hubbard U. VASP gives the energies, forces and stresses, and our own optimiser moves the atoms and the cell, with the stress corrected for the finite cutoff."}, "values": {"volume_Å3_per_atom": 14.07, "density_g_per_cm3": 4.71, "formation_energy_eV_per_atom": -2.194, "band_gap_eV": 2.94, "least_direct_gap_eV": 3.17, "magnetic_order": "none"}, "structure": {"cell": {"a": 3.543, "c": 6.725}, "sites": [["Sr", "2a", 0, 0, 0], ["O", "4e", 0, 0, 0.3874]], "relaxed_in": "optB88-vdW", "starting_structure": "a measured one from the Crystallography Open Database", "before_relaxation": {"space_group": "I4/mmm", "cell": {"a": 3.55, "c": 6.55}, "sites": [["Sr", "2a", 0, 0, 0], ["O", "4e", 0, 0, 0.397]]}}, "measured": ["Measured at an unlisted temperature: a = 3.550 Å and c = 6.550 Å (Zeitschrift für Kristallographie 92, 344, 1935; COD 1010114). Cells that old were often given in kX units, and so may be 0.2% too short. The relaxed volume is 2.3% larger. In the measured cell, the relaxed fractional coordinates put every atom within 0.07 Å of its measured place."], "notes_on_the_results": {"notes": ["Relaxed SrO₂: space group I4/mmm, 3 atoms in the primitive cell, 14.07 Å³ per atom, 4.71 g/cm³", "Neighbours: Sr has 10 O (2 at 2.61 and 8 at 2.62 Å). O has 1 O at 1.51 Å and 5 Sr (1 at 2.61 and 4 at 2.62 Å). The shortest Sr–Sr distance is 3.54 Å.", "Formation energy: −2.194 eV per atom, from fcc Sr (space group Fm-3m) and O₂ molecules.", "Magnetism: no moments survive from a start with parallel spins.", "Band gap (optB88-vdW): 2.94 eV, indirect, from the zone-boundary point k = (0, 0, 1) to a point near k = (0.01, 0, 0.61). The least direct gap is 3.17 eV, at the zone-boundary point k = (0, 0, 1). Here k is in the reciprocal axes of the conventional cell."]}, "run_times": {"this_calculation": ["VASP, optB88-vdW single point, 2 runs (3 atoms): 15 s (5×5×5 k-mesh, spin-polarised, light settings) and 21 s (432 k-points) on 16 vCPUs.", "The learned potential PET-OMat, finite-difference Hessian to precondition DFT's relaxation (3 atoms): 12 s on 4 vCPUs (AMD EPYC).", "VASP, optB88-vdW relaxation (3 atoms, 5×5×5 k-mesh, 3 steps): 25 s on 16 vCPUs (Intel Xeon).", "VASP, optB88-vdW single point with band energies (3 atoms, 200 k-points, bands at 147 k-points): 30 s on 16 vCPUs (AMD EPYC).", "Together these used 25 vCPU-minutes."]}}